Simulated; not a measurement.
{"formula": "Np2ClF5", "space_group": "Immm", "property": "relaxed structure and formation energy", "method": {"name": "r²SCAN", "program": "dft", "known_error": "On compounds of Pa to Cm in our tests, with or without rVV10, it missed over 50 measured formation enthalpies by 0.07 to 0.08 eV per atom and 147 volumes by 2.2% on average."}, "notes": ["A learned potential took the relaxation's first steps, and DFT finished it. No distortion of lower symmetry was looked for, except any that an order of spins or orbitals brings, so the crystal may be unstable against one.", "The values with spin–orbit coupling rest on a further run, with no atom moved and the spins started along c. All the others leave it out. With Pa to Cm we haven't tested the coupling's effect on the formation energy against measurement, and it can differ much between functionals and between programs.", "The hull is built from a list of measured and predicted phases of these elements, in the same method. Most of those were relaxed by a learned potential and then loosely by DFT, which in a few left the potential's cell as it was.", "In our tests the cohesive energies of Th to Cm missed by up to 1 eV per atom.", "A label such as F1 counts that element's sites, in the structure's order.", "The formation energy is relative to α-Np, Cl₂ molecules and F₂ molecules.", "Our list of phases has no other structure of this formula, so none was compared.", "A partly filled 5f shell has several states in r²SCAN, and a calculation can end in one that is up to 0.1 eV per atom above the lowest, with another gap and another ranking of the magnetic orders.", "The moments on neptunium are the spins alone, without the orbital moment, which opposes the spin and is usually as large or larger. The real moments on neptunium, and their order, may be quite different, or they may vanish.", "Neptunium has no stable isotope, so this crystal is radioactive.", "Its gap is called direct or indirect in the zone of the magnetic cell, which is twice as large as the crystal's primitive cell and folds its bands. r²SCAN puts the filled 5f levels of neptunium too high and the empty ones too low, so the real gap may be much wider than r²SCAN's, as it was by 1.5 to 2 eV in our tests of three dioxides.", "With spin–orbit coupling a gap in r²SCAN is usually too narrow, so it needn't be nearer the real one than the gap without.", "r²SCAN can choose the wrong magnetic order, or give one to a crystal that really has none."], "caution": "Some of these results are doubtful; see the notes after them.", "values": {"formation_energy_eV_per_atom": -3.9, "energy_above_hull_meV_per_atom": 33, "cohesive_energy_eV_per_atom": 5.7, "band_gap_eV": 1.94, "gap_is_direct": false, "least_direct_gap_eV": 1.98, "density_g_per_cm3": 7.48, "volume_Å3_per_atom": 16.77, "magnetic_order": "antiferromagnetic", "kind_of_order_is_decided_in_this_method": false, "net_moment_μB_per_formula_unit": 0.0, "formation_energy_with_spin_orbit_eV_per_atom": -3.835, "band_gap_with_spin_orbit_eV": 1.77, "dimensions_of_bonding": 3, "is_polar": false, "nearest_neighbours_Å": {"Np–F": 2.25, "Np–Cl": 3.13}, "neighbours": {"Np": "7 F (1 at 2.25 and 6 at 2.43 Å) and 2 Cl at 3.13 Å", "Cl": "4 Np at 3.13 Å", "F1": "2 Np at 2.25 Å (180° apart)", "F2": "3 Np at 2.43 Å"}, "shortest_distances_of_other_pairs_Å": {"Np–Np": 3.97}, "lowest_mixture_of_other_formulas": [{"formula": "NpF3", "space_group": "P6_3cm", "share_of_atoms": 0.833, "formation_energy_eV_per_atom": -4.219, "structure_is_by_analogy": true}, {"formula": "NpCl3", "space_group": "P6_3/m", "share_of_atoms": 0.167, "formation_energy_eV_per_atom": -2.504, "structure_is_from": "the Materials Project"}], "energy_above_that_mixture_meV_per_atom": 33}, "structure": {"cell": {"a": 3.974, "b": 7.245, "c": 9.323}, "sites": [["Np", "4i", 0, 0, 0.2592], ["Cl", "2b", 0, 0.5, 0.5], ["F", "2c", 0.5, 0.5, 0], ["F", "8l", 0, 0.3212, 0.1831]], "relaxed_in": "r²SCAN", "before_relaxation": {"source": "a calculated one from the Alexandria database", "space_group": "Immm", "cell": {"a": 3.983, "b": 7.299, "c": 9.346}, "sites": [["Np", "4i", 0, 0, 0.259], ["Cl", "2b", 0, 0.5, 0.5], ["F", "2c", 0.5, 0.5, 0], ["F", "8l", 0, 0.3214, 0.1837]]}}, "notes_on_the_results": {"notes": ["Through its 2 Cl and 7 F, Np shares faces with 2 Np, edges with 5 Np, and corners with 3 Np.", "Its orders lie further apart than couplings of spins could put them, mostly by their fillings of the 5f orbitals, so the order is in doubt."]}, "run_times": {"relaxation_and_ground_state": ["The learned potential PET-OMat, first guess at the structure, which DFT may not use (8 atoms): 8 s on 4 vCPUs (Intel Xeon).", "r²SCAN single point, 15 runs (spin-polarised): from 26 s (8 atoms, 108 k-points, light settings) to 6.7 min (16 atoms, 40 k-points, light settings) on 4 vCPUs (Intel Xeon), summing to 24 min.", "r²SCAN single point, 3 runs (16 atoms, spin-polarised): from 34 s (144 k-points) to 2.5 min (160 k-points) on 16 vCPUs (Intel Xeon), summing to 5.1 min.", "r²SCAN relaxation (8 atoms, 72 k-points, spin-polarised, 6 steps): 96 s on 4 vCPUs (Intel Xeon).", "r²SCAN relaxation, 2 runs (16 atoms, 36 k-points, spin-polarised, 5 steps): 71 to 86 s each on 16 vCPUs (Intel Xeon).", "r²SCAN single point with band energies, 2 runs (16 atoms, 160 k-points, spin-polarised): 1.9 min (bands at 99 k-points) and 2.2 min (bands at 35 k-points) on 16 vCPUs (Intel Xeon).", "r²SCAN single point with band energies (16 atoms, 30 k-points, bands at 13 k-points, spin-polarised): 92 s on 4 vCPUs (Intel Xeon).", "r²SCAN+SOC single point with band energies, 2 runs (16 atoms, 30 k-points): 1.9 min (bands at 13 k-points) and 10 min (with a search for the band edges over many further k-points) on 16 vCPUs (Intel Xeon).", "Together these used 8.1 vCPU-hours."]}}